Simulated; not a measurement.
{"formula": "AgCu3O2", "space_group": "R-3m", "property": "surface energy and band edges", "of": {"face": "(0 2 -2 1)", "termination": "O, with AgCu3 at 0.58 Å beneath it as cut"}, "method": {"name": "r²SCAN on a slab, with HSE06 for the band edges that are marked so", "program": "dft", "known_error": "In our tests on ten faces, ionisation energies were on average 0.4 eV off in HSE06 and 0.8 in r²SCAN, and up to 1.1 and 1.7 too low (MgO), and seven faces' affinities 0.3 and 0.4 eV off on average, and up to 0.9 and 1.2; the surface energy is untested."}, "notes": ["The slab is bare and stoichiometric. A learned potential (PET-OMat) chose its cut and starting positions, from which r²SCAN relaxed it, with its middle held. A reconstruction may have been missed.", "The remaining notes are on the crystal's structure and ground state.", "r²SCAN binds monovalent Cu in oxides too weakly against divalent Cu and the metal, by about 0.1 eV for each Cu atom in our test against measurement. So it makes Cu₂O unstable against CuO and Cu, though the real one is stable.", "r²SCAN puts Cu's and Ag's filled d levels too high, so such a compound's gap is typically 0.8 to 1.5 eV too narrow, and can close."], "caution": "Some of these results are doubtful; see the notes after them.", "structure": {"cell": {"a": 5.671, "c": 9.123}, "sites": [["Ag", "3a", 0, 0, 0], ["Cu", "9e", 0.5, 0, 0], ["O", "6c", 0, 0, 0.2457]], "relaxed_in": "r²SCAN", "starting_structure": "a calculated one from the Open Quantum Materials Database", "slab": {"atoms": 48, "thickness_A": 19.0, "surface_cell": {"a": 5.67, "b": 6.91, "gamma": 114.2}}}, "values": {"surface_energy_J_per_m2": 0.82, "ionisation_energy_eV": 5.09, "electron_affinity_eV": 4.17, "ionisation_energy_hse06_eV": 5.72, "electron_affinity_hse06_eV": 3.77, "gap_at_face_eV": 0.92, "tensile_surface_stress_averaged_over_directions_N_per_m": 1.9, "outer_atoms_move_out_from_slab_middle_A": {"O": 0.03}}, "ground_state": {"method": "r²SCAN", "program": "dft", "energy_above_hull_meV_per_atom": 77, "magnetic_order": "none"}, "notes_on_the_results": {"notes": ["Relaxing moves Cu atoms by up to 1.4 Å, so the values are of a face that has rearranged, and may no longer end as it was cut.", "The cut breaks 5.6 Cu–O (1.82 Å) bonds per nm², besides 11.2 Ag–Cu (2.84 Å) and 11.2 Cu–Cu (2.84 Å) contacts, for the two new faces together.", "The remaining notes are on the crystal's structure and ground state.", "The crystal's relaxation moved far from the starting structure."]}, "run_times": {"this_property": ["The learned potential PET-OMat, first guess at the structure, which DFT may not use (6 atoms): 7 s on 4 vCPUs (Intel Xeon).", "The learned potential PET-OMat, screening and relaxations of candidate slabs, 3 runs (at most 128 atoms): from 51 s (1 face) to 8.0 min (12 faces) on 16 vCPUs (AMD EPYC), summing to 15 min.", "r²SCAN relaxation in a fixed cell, 6 runs (cell with vacuum): from 7 s (30 atoms, 16 k-points, 6 steps) to 6.6 min (120 atoms, 6 k-points, 5 steps) on 16 vCPUs, summing to 12 min.", "r²SCAN single point, 7 runs: from 12 s (6 atoms, 300 k-points) to 46 s (30 atoms, 25 k-points, cell with vacuum) on 4 vCPUs (Intel Xeon), summing to 3.4 min.", "r²SCAN single point, 9 runs: from 17 s (30 atoms, 25 k-points, cell with vacuum) to 13 min (120 atoms, 40 k-points, cell with vacuum) on 16 vCPUs, summing to 32 min.", "r²SCAN single point with band energies, 3 runs (cell with vacuum): from 11 s (42 atoms, 25 k-points, bands at 12 k-points) to 11 min (120 atoms, 12 k-points, bands at 14 k-points) on 16 vCPUs, summing to 12 min.", "r²SCAN single point with band energies, 2 runs (6 atoms, bands at 1 k-point): 5 s (200 k-points) and 6 s (175 k-points) on 4 vCPUs (Intel Xeon).", "HSE06 single point with band energies (6 atoms, 175 k-points, bands at 4 k-points): 24 s on 16 vCPUs (Intel Xeon).", "HSE06 single point, 2 runs (30 atoms, 9 k-points, cell with vacuum): 56 s to 1.8 min each on 16 vCPUs (Intel Xeon).", "Together these used 20 vCPU-hours.", "These runs were for 4 cuts of its faces together."]}}